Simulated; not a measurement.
{"formula": "ScCoIr", "space_group": "Imma", "property": "orbital make-up of the electronic states", "method": {"name": "r²SCAN, with Löwdin's projections of the states", "program": "our DFT code", "known_error": "In our tests on 61 crystals, our DFT code and VASP agreed within 0.05 eV on a centre and 1 point on a share nine times in ten, but another choice of orbitals often changes a share by 10 to 60% of itself, and typically moves a centre by 0.1 eV, or by 0.3 for an early metal's d and 0.7 for a metal's p."}, "notes": ["Our DFT code projects the states on free atoms' orbitals, made orthogonal by Löwdin's method, and our own script averages over energy, so counts and shares are approximate.", "A shell's centre is the mean energy of the middle 80% of its filled states, over all its element's atoms, and its marks are the means around their 10% and 90% points. Its count includes its share of the bonds, so a formally empty shell has one too.", "Energies are from the Fermi level, and states are counted down to −12 eV, or −17 for Sc 3d. A shell may have gaps between its marks, so its centre is a mean and needn't be a level. Weight in a distant band can pull a mark far out, and the centre too.", "Densities of states are of both spins, and are converged to about 5%, except beside narrow peaks and in dips. Those at the Fermi level are averaged over about 0.1 eV, so beside a steep edge they take in its tail.", "The rest of the states lies in shells that aren't named, such as most elements' outer s, or in no orbital, as between the atoms. Most metals' empty p shells aren't projected on, so their neighbours' counts and shares take in part of that weight.", "The d shell of Sc is wide enough to take in part of the neighbours' states, so its weight in the filled states and at the Fermi level can be too high.", "These states are calculated without spin–orbit coupling, which would split Ir 5d.", "The remaining notes are on the crystal's structure and ground state.", "r²SCAN puts the magnetic metals Cr, Fe and Co too low in energy beside many of their compounds, so one that has been made can seem unstable, most of all where that element is among its competing phases.", "r²SCAN can give a metal moments that are too large, or that the real one lacks, and can choose the wrong order."], "values": {"filled_shells": {"Sc 3d": {"electrons_per_atom": 1.9, "centre_eV": -2.53, "lower_mark_eV": -5.0, "upper_mark_eV": -0.5}, "Co 3d": {"electrons_per_atom": 7.7, "centre_eV": -2.79, "lower_mark_eV": -4.8, "upper_mark_eV": -0.8}, "Ir 5d": {"electrons_per_atom": 8.1, "centre_eV": -3.27, "lower_mark_eV": -5.1, "upper_mark_eV": -1.1}}, "states_at_the_fermi_level_per_eV_per_atom": 0.61, "mean_states_per_eV_per_atom_in_ranges_from_the_fermi_level": {"−1.5 to 0 eV": 0.83, "−0.3 to 0 eV": 0.64, "0 to 0.3 eV": 0.62, "0 to 1.5 eV": 0.91}, "shares_at_the_fermi_level_percent": {"Co 3d": 43, "Ir 5d": 23, "Sc 3d": 19, "the rest": 15}, "states_at_the_fermi_level_per_eV_per_atom_of_its_element": {"Sc 3d": 0.35, "Co 3d": 0.79, "Ir 5d": 0.42}}, "structure": {"cell": {"a": 4.819, "b": 5.419, "c": 6.997}, "sites": [["Sc", "4e", 0, 0.25, 0.6192], ["Co", "4c", 0.25, 0.25, 0.25], ["Ir", "4a", 0, 0, 0]], "relaxed_in": "r²SCAN", "starting_structure": "a calculated one from the Alexandria database"}, "ground_state": {"method": "r²SCAN", "program": "our DFT code", "energy_above_hull_meV_per_atom": 95, "magnetic_order": "ferromagnetic"}, "notes_on_the_results": {"notes": ["Within 1.5 eV of the Fermi level the density of states, per eV and atom and averaged over about 0.1 eV, is highest (1.29) at the lower end of that range. Within 1.5 eV of the Fermi level it is lowest (0.59) at +0.10 eV."]}, "run_times": {"this_property": ["Our DFT code, r²SCAN single point with density of states (6 atoms, 9×9×9 k-mesh, 17×17×17 k-mesh for the density of states, spin-polarised): 57 s on 16 vCPUs (Intel Xeon)."]}}